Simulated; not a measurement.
{"formula": "Ba2SeS", "space_group": "Pmmn", "property": "spin–orbit splittings at the band edges", "method": {"name": "r²SCAN with spin–orbit coupling", "program": "dft", "known_error": "In our tests on 11 semiconductors with no atom heavier than tellurium, r²SCAN's split-off energies were typically 5% under the measured ones (in Carrier and Wei, arXiv:cond-mat/0403409), while its gaps are usually too narrow, and its spin splittings have had only one test against measurement (Sakano et al., arXiv:1205.3005)."}, "notes": ["The bands, and so the gap, were made self-consistent with spin–orbit coupling, with no atom moved.", "The crystal has an inversion, which with time reversal keeps every level twofold, so no band's spins are split.", "Coordinates of k are in the reciprocal axes of the conventional cell.", "The remaining notes are on the crystal's structure and ground state.", "The gap in r²SCAN+rVV10 is typically 20 to 30% too narrow, by our tests."], "caution": "Some of these results are doubtful; see the notes after them.", "values": {"r²SCAN_gap_without_the_coupling_eV": 2.4, "r²SCAN_gap_with_the_coupling_eV": 2.3, "valence_top_at": "Γ", "conduction_bottom_at": "zone-boundary point k = (0.5, 0, 0)", "valence_spin_splitting_meV": 0, "valence_spin_splitting_coefficient_α_eV_Å": 0, "conduction_spin_splitting_meV": 0, "conduction_spin_splitting_coefficient_α_eV_Å": 0}, "structure": {"origin_choice": 2, "cell": {"a": 4.592, "b": 6.507, "c": 9.196}, "sites": [["Ba", "2a", 0.25, 0.25, 0.1181], ["Ba", "2a", 0.25, 0.25, 0.632], ["Se", "2b", 0.25, 0.75, 0.6264], ["S", "2b", 0.25, 0.75, 0.1232]], "relaxed_in": "r²SCAN+rVV10", "starting_structure": "a calculated one from the Open Quantum Materials Database"}, "ground_state": {"method": "r²SCAN+rVV10", "program": "dft", "energy_above_hull_meV_per_atom": 5, "magnetic_order": "none"}, "notes_on_the_results": {"notes": ["Without the coupling, the valence edge at Γ has three levels within 51 meV. With it, the second pair of levels there lies 39 meV lower than the first, and the third 163 meV lower. The closest fit to one threefold level has a split-off energy of 138 meV. That doesn't count as a value, since without the coupling another level lies only 120 meV beyond them, and may be among those pairs.", "Without the coupling, the conduction edge isn't a threefold level that lies clear of the other bands, so it gets no split-off energy."]}, "run_times": {"this_property": ["r²SCAN single point, 2 runs (8 atoms): 7 s (36 k-points) and 11 s (140 k-points) on 4 vCPUs (AMD EPYC).", "r²SCAN single point with band energies, 2 runs (8 atoms, 36 k-points): 8 s (bands at 15 k-points) and 17 s (bands at 78 k-points) on 4 vCPUs (AMD EPYC).", "r²SCAN+SOC single point with band energies (8 atoms, 36 k-points, with a search for the band edges over many further k-points): 9 s on 16 vCPUs (AMD EPYC).", "Together these used 5.3 vCPU-minutes."]}}